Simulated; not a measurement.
{"material": "amorphous Tb₂O₃ on monolayer WS₂", "family": "amorphous insulators on monolayer channels", "design": {"channel": "WS2", "host": "Tb", "guest": null, "share": 0.3, "nitrogen": 0}, "what": "one periodic stack of amorphous Tb₂O₃ and monolayer WS₂, with two interfaces", "formula": "Tb42W12H8O67S24", "method": "A stack is periodic, with one perfect trigonal prismatic sheet of 12 formula units between the two faces of a film of the insulator. The film was melted and quenched alone by the learned potential PET-MAD, with every mass set to 25 u, and four hydrogens on each face, which extra anions balance (two H₂O in an oxide). Restraints kept it within 21 Å, the anions apart, and each hydrogen on an anion near its face. That potential, with D3's dispersion, laid the sheet on the film and set the stack's height. Then r²SCAN+rVV10 relaxed its atoms for up to about eight steps at Γ, and r²SCAN at one other k-point lined up the sheet and the film's middle by the potentials at their atoms. The insulator's edges are medians over 6 cells of the glass alone, which PET-MAD quenched and r²SCAN relaxed. They are from PBE0 with 1/ε∞ of exact exchange, in one snapshot of PET-MAD's zero-point and 300 K vibrations. The sheet is cut from the 2H crystal, as r²SCAN+rVV10 relaxes that. Its edges are the free sheet's in HSE06, each moved as spin–orbit coupling moves r²SCAN's. The code is our DFT code, but for the crystal, the spin–orbit shifts and the glass's ε∞, which are VASP's.", "check_against_measurements": {"summary": "This method failed its check, against 20 barriers for holes by photoemission on MoS₂ and WS₂ of one or more layers. A change of insulator was 1.31 eV off (root mean square), where 0.5 was allowed and predicting no change gives 1.28. The values were 1.0 eV off, and the worst, one each of TiO₂ and ZnO, 2.5 eV. Three changes of channel on silica were 0.95 eV off, against 0.57. Six conduction edges by internal photoemission were from 0.4 eV too low to 1.4 eV too high. These figures are from before hydrogen was tethered to the anions in the melt. The channel's gap, which the barrier for electrons subtracts, is unchecked, as are the density, the permittivity and the bonds.", "properties": {}}, "known_limit": "Where our DFT code holds a lanthanide's 4f shell in the core, it uses pslibrary's PAW files with an added f projector. That projector was set by agreement with VASP, so a repeat in VASP isn't wholly independent.", "caveats": ["The barriers rest on the dipoles of the film's faces, which the potential and the assumed amount of hydrogen set, and the standard errors leave that out. The potential feels no long-range field, and nothing keeps a film unpolarised. So a stack's barriers are for the film's middle, between faces whose own can differ by 2 eV. An insulator that is grown on a sheet may meet it quite differently, and its screening of the sheet's gap isn't included.", "A stack has a gap if r²SCAN gives it over 0.3 eV at its one k-point. The others are averaged in, and the mean is unsound if they are the majority.", "The learned potential treated Tb as Y. DFT has Tb with its 4f shell in the core, so the edges leave out any 4f levels.", "By our own rule, a cell is partly crystallised if its cations' strongest Bragg peak is over half a perfect crystal's. Glassy ones have 0.15 to 0.4 of it, and some lie between.", "The hybrid's gaps of these glasses can miss those of real films by about 2 eV either way. Silica's is 9.9 eV against a measured 8.9 (Afanas'ev and Stesmans, 2000).", "The quick quench leaves defects in some films, such as molecules of water, or silicon with under four anions."], "this_stack": {"electron_barrier_ev": 2.559, "hole_barrier_ev": 0.509, "r2scan_gap_at_one_k_point_ev": 1.591}, "mean_of_all_stacks": {"electron_barrier_ev": 2.764, "hole_barrier_ev": 0.304, "percent_with_a_gap": 100.0}, "partly_crystallised": false, "strongest_bragg_peak_of_the_cations": 0.384, "closest_pair_across_without_hydrogen": {"atoms": "S–O", "angstrom": 2.87}, "hydrogens_on_no_anion": 0, "oxygens_with_two_or_more_hydrogens": 0, "quench_ps": 14.1, "structure_from_learned_potential": {"lattice_angstrom": [[10.97, 0.0, 0.0], [-5.485, 9.5, 0.0], [0.0, 0.0, 24.134]], "sites_fractional": [["W", 0.1639, 0.6656, 0.065], ["S", 0.8292, 0.3323, 0.0001], ["S", 0.8285, 0.3296, 0.1292], ["W", 0.3304, 0.9995, 0.0626], ["S", 0.9936, 0.6634, 0.0034], ["S", 0.9952, 0.6649, 0.1295], ["W", 0.1627, 0.1672, 0.0613], ["S", 0.8294, 0.8323, 0.9994], ["S", 0.8291, 0.8334, 0.1291], ["W", 0.3295, 0.5008, 0.0623], ["S", 0.9941, 0.1657, 0.9982], ["S", 0.9984, 0.1661, 0.1275], ["W", 0.4955, 0.8318, 0.0638], ["S", 0.1613, 0.5007, 0.9983], ["S", 0.1636, 0.4988, 0.1288], ["W", 0.4958, 0.332, 0.0621], ["S", 0.1609, 0.9962, 0.9978], ["S", 0.1634, 0.0018, 0.1258], ["W", 0.6623, 0.6662, 0.0637], ["S", 0.3302, 0.334, 0.997], ["S", 0.3289, 0.3341, 0.1259], ["W", 0.8293, 0.9991, 0.0637], ["S", 0.4972, 0.6673, 0.9983], ["S", 0.4948, 0.665, 0.1282], ["W", 0.6624, 0.1651, 0.0634], ["S", 0.3279, 0.8308, 0.9991], ["S", 0.3299, 0.835, 0.1289], ["W", 0.8273, 0.4956, 0.0653], ["S", 0.4967, 0.1653, 0.9977], ["S", 0.4961, 0.1665, 0.1269], ["W", 0.9943, 0.8326, 0.0646], ["S", 0.6651, 0.5, 0.9987], ["S", 0.6602, 0.4975, 0.1274], ["W", 0.9962, 0.3326, 0.0638], ["S", 0.6624, 0.9983, 0.9988], ["S", 0.6623, 0.999, 0.1283], ["O", 0.2223, 0.7253, 0.3123], ["O", 0.9767, 0.4142, 0.491], ["Tb", 0.1221, 0.6227, 0.5121], ["Tb", 0.7754, 0.9019, 0.7833], ["O", 0.4855, 0.8021, 0.3788], ["O", 0.5901, 0.4968, 0.6128], ["O", 0.3211, 0.2433, 0.5776], ["Tb", 0.1963, 0.92, 0.8596], ["Tb", 0.3074, 0.589, 0.3448], ["Tb", 0.9195, 0.7839, 0.4058], ["Tb", 0.4474, 0.9026, 0.7808], ["O", 0.968, 0.8173, 0.8143], ["O", 0.436, 0.3908, 0.7155], ["Tb", 0.1965, 0.602, 0.8372], ["Tb", 0.342, 0.7761, 0.6195], ["O", 0.1016, 0.1363, 0.2927], ["O", 0.6945, 0.9123, 0.4938], ["O", 0.3611, 0.7845, 0.5281], ["O", 0.5832, 0.1324, 0.7678], ["Tb", 0.7223, 0.4621, 0.3036], ["O", 0.895, 0.9238, 0.7077], ["Tb", 0.2863, 0.0064, 0.284], ["Tb", 0.1404, 0.114, 0.3821], ["O", 0.8319, 0.0662, 0.2515], ["Tb", 0.3266, 0.3309, 0.2814], ["O", 0.8986, 0.1336, 0.7839], ["O", 0.8922, 0.4278, 0.2795], ["Tb", 0.2608, 0.0778, 0.5038], ["Tb", 0.5792, 0.032, 0.5307], ["Tb", 0.5537, 0.1396, 0.3852], ["O", 0.8784, 0.5894, 0.5382], ["O", 0.9924, 0.5057, 0.789], ["Tb", 0.9699, 0.265, 0.3038], ["O", 0.4766, 0.0068, 0.3092], ["O", 0.3286, 0.1608, 0.8518], ["O", 0.1761, 0.4037, 0.6839], ["O", 0.1338, 0.9148, 0.357], ["Tb", 0.6313, 0.9332, 0.3109], ["O", 0.1881, 0.4283, 0.2834], ["O", 0.9157, 0.645, 0.6946], ["O", 0.3076, 0.499, 0.824], ["Tb", 0.6609, 0.1253, 0.6724], ["Tb", 0.0429, 0.6575, 0.2632], ["Tb", 0.8371, 0.0914, 0.4309], ["Tb", 0.6701, 0.8198, 0.6567], ["O", 0.6627, 0.369, 0.3835], ["O", 0.5995, 0.8705, 0.8378], ["O", 0.7519, 0.1319, 0.3532], ["O", 0.4108, 0.0612, 0.5628], ["Tb", 0.3863, 0.5494, 0.7426], ["O", 0.6796, 0.7861, 0.2619], ["O", 0.4718, 0.5489, 0.4909], ["O", 0.9173, 0.1154, 0.62], ["Tb", 0.9555, 0.3113, 0.577], ["O", 0.6864, 0.422, 0.7779], ["O", 0.6343, 0.9362, 0.7238], ["Tb", 0.6808, 0.6075, 0.5312], ["Tb", 0.4237, 0.2089, 0.7612], ["Tb", 0.8046, 0.2708, 0.7905], ["O", 0.2816, 0.2538, 0.4504], ["O", 0.8682, 0.9418, 0.3627], ["O", 0.8776, 0.6786, 0.3123], ["O", 0.4979, 0.1884, 0.6701], ["O", 0.0872, 0.8645, 0.2387], ["O", 0.557, 0.4629, 0.2498], ["Tb", 0.0165, 0.1703, 0.704], ["Tb", 0.479, 0.7353, 0.4659], ["Tb", 0.6677, 0.5196, 0.703], ["O", 0.1931, 0.4441, 0.5559], ["O", 0.2742, 0.9646, 0.7764], ["O", 0.1003, 0.9481, 0.5718], ["Tb", 0.0636, 0.876, 0.7313], ["O", 0.4393, 0.6545, 0.647], ["Tb", 0.797, 0.4287, 0.4633], ["O", 0.1977, 0.8488, 0.66], ["O", 0.7972, 0.7835, 0.5907], ["O", 0.4327, 0.4896, 0.3508], ["O", 0.0528, 0.6786, 0.8854], ["O", 0.5941, 0.3705, 0.5004], ["Tb", 0.5551, 0.2934, 0.5838], ["O", 0.817, 0.3761, 0.8736], ["O", 0.3669, 0.197, 0.3428], ["O", 0.7193, 0.2283, 0.5841], ["O", 0.2468, 0.5939, 0.4329], ["O", 0.1855, 0.1092, 0.7086], ["Tb", 0.9255, 0.9084, 0.2766], ["Tb", 0.337, 0.4338, 0.6153], ["O", 0.3777, 0.0104, 0.4438], ["Tb", 0.9792, 0.7283, 0.6089], ["O", 0.0521, 0.6984, 0.4405], ["O", 0.0307, 0.9773, 0.4616], ["Tb", 0.1654, 0.3688, 0.4706], ["O", 0.0439, 0.2584, 0.3909], ["O", 0.2749, 0.6814, 0.7474], ["Tb", 0.9264, 0.9874, 0.5478], ["O", 0.3269, 0.8266, 0.8579], ["O", 0.9735, 0.1832, 0.5081], ["O", 0.6944, 0.1744, 0.4593], ["O", 0.7321, 0.6126, 0.4407], ["O", 0.3431, 0.177, 0.2235], ["O", 0.0936, 0.5991, 0.6073], ["O", 0.571, 0.9382, 0.6154], ["O", 0.8743, 0.3061, 0.6977], ["Tb", 0.8623, 0.5773, 0.8278], ["Tb", 0.4992, 0.4205, 0.4236], ["Tb", 0.0596, 0.5302, 0.7001], ["Tb", 0.2751, 0.0671, 0.6355], ["O", 0.6346, 0.6835, 0.7357], ["Tb", 0.2462, 0.8175, 0.3965], ["H", 0.562, 0.4486, 0.2105], ["H", 0.2664, 0.1359, 0.1974], ["H", 0.6315, 0.6843, 0.2601], ["H", 0.809, 0.0627, 0.2127], ["H", 0.764, 0.3309, 0.9064], ["H", 0.5567, 0.8418, 0.8737], ["H", 0.3387, 0.235, 0.876], ["H", 0.0366, 0.6507, 0.9239]]}, "structure_after_r2scan": {"lattice_angstrom": [[10.97, 0.0, 0.0], [-5.485, 9.5, 0.0], [0.0, 0.0, 24.134]], "sites_fractional": [["W", 0.1988, 0.6611, 0.0612], ["S", 0.8645, 0.3278, 0.9949], ["S", 0.864, 0.3253, 0.1256], ["W", 0.3651, 0.9944, 0.0589], ["S", 0.0312, 0.6588, 0.9978], ["S", 0.0307, 0.6605, 0.1265], ["W", 0.1983, 0.1619, 0.0578], ["S", 0.8644, 0.8272, 0.9947], ["S", 0.8645, 0.8284, 0.1253], ["W", 0.3647, 0.4954, 0.0582], ["S", 0.0299, 0.1613, 0.9939], ["S", 0.0329, 0.1611, 0.1242], ["W", 0.531, 0.8272, 0.0599], ["S", 0.1964, 0.4958, 0.9943], ["S", 0.1988, 0.4931, 0.1248], ["W", 0.5307, 0.328, 0.059], ["S", 0.1962, 0.9916, 0.9935], ["S", 0.1979, 0.9949, 0.1224], ["W", 0.6978, 0.6614, 0.06], ["S", 0.3655, 0.3291, 0.993], ["S", 0.3636, 0.3295, 0.1228], ["W", 0.8648, 0.9944, 0.0595], ["S", 0.5327, 0.6625, 0.994], ["S", 0.5299, 0.6598, 0.1247], ["W", 0.6976, 0.161, 0.0595], ["S", 0.364, 0.8258, 0.995], ["S", 0.3658, 0.8297, 0.1254], ["W", 0.8639, 0.4923, 0.061], ["S", 0.5317, 0.1615, 0.9939], ["S", 0.5304, 0.1614, 0.1243], ["W", 0.03, 0.8268, 0.0602], ["S", 0.6996, 0.4953, 0.995], ["S", 0.6971, 0.494, 0.1246], ["W", 0.0308, 0.3275, 0.0597], ["S", 0.6974, 0.9939, 0.9945], ["S", 0.6978, 0.9945, 0.1244], ["O", 0.2295, 0.7425, 0.3138], ["O", 0.9759, 0.4156, 0.497], ["Tb", 0.1142, 0.6284, 0.5147], ["Tb", 0.7664, 0.9003, 0.7902], ["O", 0.488, 0.812, 0.3805], ["O", 0.5679, 0.494, 0.6109], ["O", 0.3053, 0.242, 0.5783], ["Tb", 0.1688, 0.9222, 0.859], ["Tb", 0.3103, 0.598, 0.3466], ["Tb", 0.9077, 0.7907, 0.4052], ["Tb", 0.4197, 0.897, 0.7804], ["O", 0.9524, 0.8383, 0.8129], ["O", 0.4121, 0.4058, 0.7196], ["Tb", 0.1711, 0.5982, 0.8397], ["Tb", 0.3231, 0.7439, 0.6189], ["O", 0.1031, 0.1508, 0.2944], ["O", 0.6989, 0.9144, 0.5002], ["O", 0.3599, 0.7976, 0.5285], ["O", 0.5589, 0.1264, 0.7713], ["Tb", 0.72, 0.4647, 0.3026], ["O", 0.8782, 0.9288, 0.7119], ["Tb", 0.2977, 0.0127, 0.2881], ["Tb", 0.1439, 0.1242, 0.3838], ["O", 0.8413, 0.0819, 0.2531], ["Tb", 0.326, 0.3375, 0.2797], ["O", 0.8774, 0.1324, 0.7915], ["O", 0.8954, 0.4378, 0.2809], ["Tb", 0.2476, 0.0808, 0.5049], ["Tb", 0.576, 0.0309, 0.5374], ["Tb", 0.5589, 0.143, 0.3897], ["O", 0.8688, 0.598, 0.5374], ["O", 0.9703, 0.4974, 0.7909], ["Tb", 0.9741, 0.2761, 0.3076], ["O", 0.4953, 0.0246, 0.3096], ["O", 0.3002, 0.1626, 0.8522], ["O", 0.1153, 0.3775, 0.6661], ["O", 0.1242, 0.9175, 0.3551], ["Tb", 0.6483, 0.9432, 0.3167], ["O", 0.1917, 0.4419, 0.2832], ["O", 0.899, 0.6416, 0.7049], ["O", 0.2936, 0.5029, 0.8342], ["Tb", 0.6435, 0.1239, 0.6763], ["Tb", 0.0442, 0.6691, 0.2664], ["Tb", 0.8518, 0.1112, 0.4376], ["Tb", 0.6677, 0.8325, 0.6606], ["O", 0.666, 0.373, 0.3836], ["O", 0.5414, 0.7992, 0.8277], ["O", 0.7628, 0.1449, 0.3594], ["O", 0.4054, 0.0695, 0.5613], ["Tb", 0.4151, 0.5878, 0.7594], ["O", 0.6922, 0.8053, 0.256], ["O", 0.4571, 0.5476, 0.4844], ["O", 0.8632, 0.0901, 0.6259], ["Tb", 0.9549, 0.3202, 0.5857], ["O", 0.6534, 0.4062, 0.7744], ["O", 0.6185, 0.9316, 0.7303], ["Tb", 0.6681, 0.612, 0.5304], ["Tb", 0.4088, 0.2152, 0.7625], ["Tb", 0.7808, 0.2705, 0.796], ["O", 0.2839, 0.2606, 0.4516], ["O", 0.8591, 0.9503, 0.3614], ["O", 0.8735, 0.6871, 0.3109], ["O", 0.4894, 0.2053, 0.6722], ["O", 0.0939, 0.8765, 0.2364], ["O", 0.5525, 0.4282, 0.2411], ["Tb", 0.9863, 0.1652, 0.7069], ["Tb", 0.477, 0.745, 0.4671], ["Tb", 0.6433, 0.5087, 0.6986], ["O", 0.226, 0.5023, 0.561], ["O", 0.2545, 0.967, 0.776], ["O", 0.0873, 0.9403, 0.5733], ["Tb", 0.0503, 0.8842, 0.7297], ["O", 0.4339, 0.6504, 0.6606], ["Tb", 0.8024, 0.4434, 0.4633], ["O", 0.1864, 0.8371, 0.6608], ["O", 0.7865, 0.7773, 0.5967], ["O", 0.4429, 0.5026, 0.3448], ["O", 0.0134, 0.6806, 0.88], ["O", 0.5946, 0.3816, 0.4989], ["Tb", 0.5465, 0.2957, 0.5809], ["O", 0.7885, 0.4063, 0.874], ["O", 0.3666, 0.2064, 0.343], ["O", 0.7113, 0.2312, 0.5895], ["O", 0.2442, 0.6068, 0.4345], ["O", 0.1694, 0.1135, 0.7036], ["Tb", 0.9343, 0.9218, 0.2769], ["Tb", 0.3232, 0.4254, 0.6265], ["O", 0.3616, 0.0171, 0.4411], ["Tb", 0.9634, 0.724, 0.6119], ["O", 0.0301, 0.6876, 0.4392], ["O", 0.0175, 0.985, 0.4613], ["Tb", 0.1875, 0.3893, 0.4798], ["O", 0.0549, 0.2745, 0.3957], ["O", 0.253, 0.6667, 0.752], ["Tb", 0.913, 0.986, 0.5521], ["O", 0.3004, 0.8268, 0.8591], ["O", 0.9998, 0.2011, 0.5206], ["O", 0.6942, 0.1749, 0.4649], ["O", 0.7214, 0.6184, 0.4394], ["O", 0.3322, 0.1694, 0.2213], ["O", 0.0575, 0.5812, 0.6094], ["O", 0.5432, 0.9285, 0.6214], ["O", 0.8497, 0.2991, 0.7058], ["Tb", 0.841, 0.5916, 0.81], ["Tb", 0.4978, 0.4222, 0.4196], ["Tb", 0.0408, 0.5241, 0.7028], ["Tb", 0.2697, 0.0608, 0.6351], ["O", 0.6513, 0.6825, 0.7442], ["Tb", 0.2331, 0.8162, 0.4], ["H", 0.5226, 0.3544, 0.2136], ["H", 0.2391, 0.1104, 0.2057], ["H", 0.6415, 0.7039, 0.2542], ["H", 0.8019, 0.068, 0.2164], ["H", 0.7028, 0.3671, 0.8952], ["H", 0.502, 0.771, 0.8643], ["H", 0.2938, 0.2376, 0.8702], ["H", 0.9562, 0.6041, 0.9049]]}, "definitions": "The barrier for holes is the channel's valence edge less the insulator's, and that for electrons is the insulator's conduction edge less the channel's. By our own rule, the glass's valence edge passes over one filled level for every 20 anions, which in oxides usually puts it 0.2 to 0.7 eV under the highest, and with nitrogen can put it further. Its conduction edge passes over up to as many empty levels that are spread over fewer than ten atoms.", "run_times": ["r²SCAN and HSE06 on the channel in our DFT code, 2 runs (3 to 12 atoms): 22 to 28 s each on 16 vCPUs (AMD EPYC, Intel Xeon).", "melt, quench and vibrations of the glass with PET-MAD, 6 runs (95 atoms): 2,027 to 2,539 s each on 4 vCPUs (AMD EPYC).", "r²SCAN relaxation of the glass in our DFT code, 6 runs (95 atoms): 109 to 561 s each on 16 vCPUs (AMD EPYC, Intel Xeon).", "levels of the glass in our DFT code, once with HSE06 and twice with dielectric-dependent PBE0, 6 runs (95 atoms): 208 to 405 s each on 16 vCPUs (AMD EPYC).", "melt and quench of the film with PET-MAD, 16 runs (117 atoms): 1,512 to 6,710 s each on 4 vCPUs (AMD EPYC).", "relaxation of the sheet on the film with PET-MAD and D3, 16 runs (153 atoms): 226 to 657 s each on 4 vCPUs (AMD EPYC, Intel Xeon).", "r²SCAN+rVV10 relaxation of the stack in our DFT code, 16 runs (153 atoms): 69 to 399 s each on 16 vCPUs (AMD EPYC, Intel Xeon)."]}